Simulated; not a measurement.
{"formula": "Mg2Rh5PdB2", "space_group": "P4/mbm", "property": "optical response and colour of a metal", "method": {"name": "r²SCAN", "program": "dft", "known_error": "In our tests on 21 metals, its reflectance near 633 nm missed the measured one by 4 percentage points in the median, but by 19 to 28 in copper, TiN and AuAl₂, and in an earlier test by 38 in VN."}, "notes": ["The spectrum is that of independent particles, without local fields or spin–orbit coupling. The free electrons' damping isn't calculated, but taken as 0.1 eV. The transitions between bands are smeared by 0.1 eV, and their lifetimes, which would smooth peaks and dips, are left out.", "A reflectance is a flat surface's at normal incidence, and the colour is that of its mirror reflection in daylight. They and ε are means over polarisations. The film is free-standing and has that mean ε, and the sunlight is AM1.5G. The sphere is far smaller than the wavelength, and a value for a range is a mean over photon energy.", "The lowest plasmon is taken as the first energy at which ε₁ rises through zero with an ε₂ under 2, or under 5 if that zero is sharp. The strongest peak of energy loss can lie far higher. Over 8 eV ε₁ often grazes zero, so the plasmon can be many eV wide, and another zero could have counted. Its energy hasn't been tested against measurement."], "structure": {"cell": {"a": 9.532, "c": 2.888}, "sites": [["Mg", "4g", 0.1778, 0.6778, 0], ["Rh", "2c", 0, 0.5, 0.5], ["Rh", "8j", 0.0707, 0.2242, 0.5], ["Pd", "2a", 0, 0, 0], ["B", "4g", 0.3759, 0.8759, 0]], "relaxed_in": "r²SCAN", "starting_structure": "a calculated one from the Alexandria database"}, "values": {"unscreened_plasma_energy_of_free_electrons_eV": 4.44, "least_unscreened_plasma_energy_over_polarisations_eV": 2.42, "polarisation_of_plasmon_and_onset": "along c", "lowest_plasmon_eV": 15.78, "interband_onset_eV": null, "reflectance_percent": {"450 nm": 53, "550 nm": 61, "633 nm": 63, "650 nm": 63}, "permittivity_at_633_nm": {"ε1": -6.1, "ε2": 24}, "interband_ε2": {"0.5 eV": 46, "0.75 eV": 38, "1 eV": 35, "1.25 eV": 35, "1.5 eV": 30, "2 eV": 23, "3 eV": 11, "5 eV": 6.7}, "plasmonic_quality_−ε1/ε2_at_633_nm": 0.26, "colour_CIELAB": {"L*": 82, "a*": -2, "b*": 7, "C*": 7}, "sunlight_absorbed_by_an_opaque_piece_percent": 37, "daylight_through_a_10_nm_film_percent": 22, "width_of_hyperbolic_range_eV": 0.0, "absorption_of_a_small_sphere_in_water_um2_per_um3": {"400 to 700 nm": 18, "700 to 1350 nm": 3.9}, "mean_interband_ε2_from_800_to_2500_nm": 36}, "ground_state": {"method": "r²SCAN", "program": "dft", "energy_above_hull_meV_per_atom": 33, "magnetic_order": "none"}, "notes_on_the_results": {"notes": ["The free electrons' plasma energy is 4.44 eV (2.4 across c and 6.9 along c). The plasmon is given for light polarised along c, where the crystal conducts best. That polarisation's ε₁ first rises through zero at 3.96 eV, but with an ε₂ of 7.4 that is too damped to count as a plasmon. The lowest zero that is sharp, or has little loss, is the plasmon at 15.78 eV.", "For light polarised along c, the ε₂ of the transitions between bands is already over 1 at 0.3 eV, the lowest energy that is looked at, so no onset is given. A clear window, in which it stays under 1 just above the plasmon, is looked for only where the plasmon lies under 5 eV.", "At 633 nm, depending on the polarisation, it reflects 61% across c and 67% along c, a contrast of 6 points.", "The absorption of a small sphere of it in water has no strong, clear peak between 0.5 and 5 eV, but rises to 66 μm² per μm³ by 5 eV. The sphere's plasmon needs ε₁ near −3.5 and a small ε₂.", "From 0.48 eV to 1.79 eV, ε₁ is negative for one polarisation and positive for another, and that is the widest of several such stretches. But to count as hyperbolic it has to be larger in size than ε₂ in both, and no such range is 0.05 eV wide. Within that stretch it comes nearest at 0.93 eV, where ε is 16 + 40i across c and −47 + 29i along c."]}, "run_times": {"this_property": ["r²SCAN single point with independent-particle optics (20 atoms, 256 k-points, 277 bands, k·p interpolation between the k-points): 4.2 min on 4 vCPUs (AMD EPYC)."]}}